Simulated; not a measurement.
{"formula": "Cs2ZrCl6", "space_group": "Fm-3m", "property": "electric field gradients and quadrupole couplings", "method": {"name": "r²SCAN+rVV10", "program": "dft", "known_error": "In our tests on 74 crystals, 83 quadrupole couplings of various elements lay typically 10% from the measured ones, and within 25% four times in five, though small ones can be far off."}, "notes": ["The gradients are for atoms at rest. Vzz is the tensor's principal value of largest size. A coupling is the size of eQVzz/h, for the isotope's tabulated quadrupole moment Q (Stone, IAEA, INDC(NDS)-0833, 2021).", "The remaining notes are on the crystal's structure and ground state.", "The gap of a halide in r²SCAN+rVV10 is typically 25 to 35% too narrow, by our tests."], "values": {"sites": {"Cs": {"Vzz_1e21_V_per_m2": 0.0}, "Zr": {"Vzz_1e21_V_per_m2": 0.0}, "Cl": {"Vzz_1e21_V_per_m2": 4.35, "asymmetry": 0.0, "Vzz_axis": "along ⟨100⟩ (towards a neighbouring Zr)", "isotope": "35Cl", "quadrupole_coupling_size_MHz": 8.59, "highest_NQR_line_MHz": 4.3}}}, "structure": {"cell": {"a": 10.312}, "sites": [["Cs", "8c", 0.25, 0.25, 0.25], ["Zr", "4a", 0, 0, 0], ["Cl", "24e", 0.24, 0, 0]], "relaxed_in": "r²SCAN+rVV10", "starting_structure": "a measured one from the Crystallography Open Database"}, "ground_state": {"method": "r²SCAN+rVV10", "program": "dft", "energy_above_hull_meV_per_atom": 0, "magnetic_order": "none"}, "notes_on_the_results": {"notes": ["Among the atoms of Cl, Vzz lies along 3 different directions.", "By Löwdin's projections, Cl's p orbital along the axis of Vzz holds 1.75 electrons, and the two across it 1.82 each on average. These counts move charge from anions to cations, so they compare only between sites with like neighbours, and to about 0.03 electron. In our tests an imbalance of under 0.2 electron followed the gradient poorly."]}, "run_times": {"this_property": ["r²SCAN+rVV10 single point with electric field gradients (9 atoms, 5×5×5 k-mesh): 10 s on 4 vCPUs (AMD EPYC).", "r²SCAN+rVV10 single point (9 atoms, 5×5×5 k-mesh): 9 s on 4 vCPUs (AMD EPYC).", "Together these used 76 vCPU-seconds."]}}